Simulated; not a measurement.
{"formula": "La2NiIr4Sb3", "space_group": "P-4m2", "property": "magnetic ground state among collinear orders", "method": {"name": "r²SCAN", "program": "dft", "known_error": "On metals of V to Ni other than oxides and halides in our tests, it told rightly whether a magnet has a net moment or is an antiferromagnet in 82 of 96, made strong magnets' net moments 14% too large on average, and gave moments to 13 of 22 that have no magnetic order. Its competing phases and elements may have used any of our builds. Put on one zero, their energies agreed within 0.13 meV per atom in nine of ten, but about one magnetic run in fifty ended in another state."}, "notes": ["The moments are spins alone, and a site's is that within a sphere whose radius is about 0.4 of its atom's shortest bond.", "A label such as Ir3 counts that element's sites, in the structure's order.", "The values with spin–orbit coupling rest on a further run, with no atom moved and the spins started along c. All the others leave it out.", "Plain r²SCAN's moments in the antiferromagnetic metals that we tested were about right where the measured ones are large, but 1 to 2 μB too high where those are about 2 μB or less. Plain r²SCAN also gives moments, small or large, to many metals that have no magnetic order."], "caution": "Some of these results are doubtful; see the notes after them.", "structure": {"cell": {"a": 4.376, "c": 10.777}, "sites": [["La", "2g", 0, 0.5, 0.237], ["Ni", "1a", 0, 0, 0], ["Ir", "1c", 0.5, 0.5, 0.5], ["Ir", "1d", 0, 0, 0.5], ["Ir", "2g", 0, 0.5, 0.8755], ["Sb", "1b", 0.5, 0.5, 0], ["Sb", "2g", 0, 0.5, 0.6382]], "relaxed_in": "r²SCAN", "starting_structure": "a calculated one from the Alexandria database"}, "values": {"magnetic_order": "antiferromagnetic", "kind_of_order_is_decided_in_this_method": false, "net_moment_μB_per_formula_unit": 0.0, "site_moments_μB": {"Ni": [0.71, -0.71], "Ir3": [0.13, -0.13]}, "with_spin_orbit": {"sizes_of_spin_moments_μB": {"Ni": 0.67}}, "without_it_on_the_same_k_points": {"sizes_of_spin_moments_μB": {"Ni": 0.7}}, "list_of_orders": [{"order": "spins opposed in none of the Ni–Ni pairs at 4.38 Å and half at 10.78 Å", "energy_meV_per_magnetic_atom": -0.6}, {"order": "the ground state's order (spins opposed in none of the Ni–Ni pairs at 4.38 Å and all at 10.78 Å)", "energy_meV_per_magnetic_atom": -0.6}, {"order": "parallel spins", "energy_meV_per_magnetic_atom": 0}, {"order": "spins opposed in 1/4 of the Ni–Ni pairs at 4.38 Å and none at 10.78 Å", "energy_meV_per_magnetic_atom": 18.2}]}, "ground_state": {"method": "r²SCAN", "program": "dft", "energy_above_hull_meV_per_atom": 55}, "notes_on_the_results": {"notes": ["By their coarse meshes of k-points, the list's energies can be several meV off.", "The magnetic order is undecided, since the lowest states are too close to rank with confidence. One of them has a net moment of 0.8 μB per formula unit, and the values are for another. Spins are parallel out to 9.79 Å, and opposed in all of the Ni–Ni pairs at 10.78 Å and in all at 11.63 Å. The spins form alternating (001) layers, 10.8 Å apart.", "This is the lowest state found from nine collinear starts. The list's distances and energies, per Ni, are from rougher runs with fewer k-points, on the structure relaxed from parallel spins. With the full k-points, and relaxed only where that promised a gain, this state lies 0.8 meV per Ni below parallel spins. Relaxing this order promised next to no gain, so its structure is the one to which the parallel start relaxed. The order that is lowest in the list ends 0.5 meV per Ni above this one. The list leaves out further states, from +27 up."]}}